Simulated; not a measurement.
{"formula": "LuFe4Ge2", "space_group": "P4_2/mnm", "property": "relaxed structure and formation energy", "method": {"name": "r²SCAN", "program": "dft", "known_error": "On magnetic metals in our tests, it missed measured formation enthalpies by 0.08 eV per atom and volumes by 2% on average. Its competing phases and elements may have used any of our builds. Put on one zero, their energies agreed within 0.13 meV per atom in nine of ten, but about one magnetic run in fifty ended in another state."}, "notes": ["A learned potential took the relaxation's first steps, and DFT finished it. No distortion of lower symmetry was looked for, except any that an order of spins or orbitals brings, so the crystal may be unstable against one.", "The hull is built from a list of measured and predicted phases of these elements, in the same method. Most of those were relaxed by a learned potential and then loosely by DFT, which in a few left the potential's cell as it was.", "In our tests the cohesive energies of 22 transition metals missed by 0.4 eV per atom on average, and a compound carries its elements' errors in proportion.", "The states at the Fermi level are averaged over about 0.1 eV.", "The formation energy is relative to hcp Lu (ferromagnetic in r²SCAN, unlike the real metal; the moments lower that metal by about 25 meV per Lu atom), ferromagnetic bcc Fe and diamond Ge.", "r²SCAN puts the magnetic metals Cr, Fe and Co too low in energy beside many of their compounds, so one that has been made can seem unstable, most of all where that element is among its competing phases. In our tests, the formation energies of CoSb, Co₂P, Zr₂Co, HfCo₂, FeGe, FeSi and Cr₃Si lay about 0.1 to 0.2 eV per atom above measured ones, but those of Pt's alloys with Cr or Fe (CrPt₃, FePt, FePt₃ and Fe₃Pt) lay about as far below.", "r²SCAN can give a metal moments that are too large, or that the real one lacks, and can choose the wrong order."], "values": {"formation_energy_eV_per_atom": -0.247, "energy_above_hull_meV_per_atom": 58, "cohesive_energy_eV_per_atom": 4.64, "band_gap_eV": 0.0, "states_at_fermi_level_per_eV_per_atom": 0.5, "unenhanced_sommerfeld_coefficient_mJ_per_K2_per_mol_of_atoms": 1.17, "density_g_per_cm3": 8.7, "volume_Å3_per_atom": 14.81, "magnetic_order": "ferromagnetic", "kind_of_order_is_decided_in_this_method": true, "net_moment_μB_per_formula_unit": 9.83, "dimensions_of_bonding": 3, "is_polar": false, "nearest_neighbours_Å": {"Fe–Ge": 2.42, "Lu–Ge": 2.92}, "neighbours": {"Lu": "6 Ge (4 at 2.92 and 2 at 3.10 Å), 12 Fe (8 at 3.24 and 4 at 3.45 Å) and 2 Lu at 3.52 Å", "Fe": "3 Ge (2 at 2.42 and 1 at 2.46 Å), 6 Fe (4 at 2.57, 1 at 2.64 and 1 at 2.92 Å) and 2 Lu at 3.24 Å", "Ge": "6 Fe (4 at 2.42 and 2 at 2.46 Å) and 3 Lu (2 at 2.92 and 1 at 3.10 Å)"}, "shortest_distances_of_other_pairs_Å": {"Ge–Ge": 3.52}, "lowest_mixture_of_other_formulas": [{"formula": "LuFe2Ge2", "space_group": "I4/mmm", "share_of_atoms": 0.51, "formation_energy_eV_per_atom": -0.419, "structure_is_by_analogy": true}, {"formula": "Fe9Ge", "space_group": "C2/m", "share_of_atoms": 0.408, "formation_energy_eV_per_atom": -0.05, "structure_is_by_analogy": true}, {"formula": "LuGe", "space_group": "Cmcm", "share_of_atoms": 0.082, "formation_energy_eV_per_atom": -0.876, "structure_is_by_analogy": true}], "energy_above_that_mixture_meV_per_atom": 58}, "structure": {"cell": {"a": 7.677, "c": 3.519}, "sites": [["Lu", "2a", 0, 0, 0], ["Fe", "8i", 0.1536, 0.5777, 0], ["Ge", "4f", 0.2852, 0.2852, 0]], "relaxed_in": "r²SCAN", "before_relaxation": {"source": "a calculated one from the Materials Project", "space_group": "P4_2/mnm", "cell": {"a": 7.176, "c": 3.858}, "sites": [["Lu", "2a", 0, 0, 0], ["Fe", "8i", 0.1454, 0.5909, 0], ["Ge", "4f", 0.2845, 0.2845, 0]]}}, "measured": ["The measured magnetic order is antiferromagnetic, in a canted pattern with k = (0, 0, 0), by neutron diffraction, at low temperature (quoted by Ajeesh et al., arXiv:2301.04596, 2023).", "The measured ordered moment of its Fe atoms is 0.44 μB, in the low-temperature orthorhombic phase, by neutron diffraction (quoted by Ajeesh et al., arXiv:2301.04596, 2023).", "The measured Néel temperature is 36 K, with a simultaneous change to an orthorhombic structure, by magnetic susceptibility, on a polycrystal (Ajeesh et al., arXiv:2301.04596, 2023).", "The measured direction of the moments is in the basal plane, in a canted arrangement, by neutron diffraction (quoted by Ajeesh et al., arXiv:2301.04596, 2023).", "The measured Weiss temperature is −90 K, from the magnetic susceptibility, on a polycrystal (Ajeesh et al., arXiv:2301.04596, 2023).", "The measured bulk modulus is about 160 GPa, by high-pressure x-ray diffraction, on a powder (quoted by Ajeesh et al., arXiv:2007.02129, 2020).", "A real order can be non-collinear, or repeat over a longer distance than any of the few arrangements that are calculated.", "An ordered moment that is measured by neutrons includes the orbital part, and in an antiferromagnet is lowered by zero-point fluctuations of the spins, while a calculated one is the spin within a sphere."], "notes_on_the_results": {"notes": ["Another structure of this formula, one from the Materials Project in space group Pnnm, lies 30 meV per atom below the crystal. That structure has a formation energy of −0.278 eV per atom and 14.6 Å³ per atom, and is listed with 14 atoms in its primitive cell. On its own mesh of k-points, that structure's gap is zero in r²SCAN. The Materials Project or the COD lists a sample in that space group."]}, "run_times": {"relaxation_and_ground_state": ["The learned potential PET-OMat, first guess at the structure, which DFT may not use (14 atoms): 11 s on 4 vCPUs (AMD EPYC).", "r²SCAN single point, 5 runs (14 atoms): from 10 s (48 k-points, spin-polarised) to 31 s (275 k-points, spin-polarised, light settings) on 4 vCPUs (AMD EPYC), summing to 1.7 min.", "r²SCAN single point, 25 runs (spin-polarised): from 10 s (14 atoms, 275 k-points, light settings) to 53 s (28 atoms, 224 k-points) on 16 vCPUs (AMD EPYC), summing to 8.3 min.", "r²SCAN relaxation, 9 runs (spin-polarised): from 14 s (14 atoms, 192 k-points, 2 steps) to 72 s (28 atoms, 96 k-points, 8 steps) on 16 vCPUs (AMD EPYC), summing to 6.0 min.", "r²SCAN single point with band energies (14 atoms, 448 k-points, bands at 128 k-points, spin-polarised): 36 s on 16 vCPUs (AMD EPYC).", "Together these used 4.1 vCPU-hours."]}}